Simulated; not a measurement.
{"formula": "Zr3Pd3Sb4", "space_group": "I-43d", "property": "phonon spectrum", "method": {"name": "harmonic phonons by finite displacements in r²SCAN", "program": "The DFT code for the forces and phonopy 4.13 for the interpolation, with our own scripts for the force constants and sums", "known_error": "In our tests of r²SCAN on insulators without moments, the highest optical frequency at Γ, without any longitudinal shift, was typically 1.3% from the measured one (91 crystals) and the entropy at 298 K 1.2% (62), with nine in ten within about 6 and 4%, but one soft polar mode was 30% too low."}, "notes": ["The force constants are from frozen waves at 3 distinct wavevectors, on a superlattice that is at least 16 Å across.", "The LO–TO splitting is from Born charges and ε∞ found by perturbation theory with r²SCAN.", "The sums over the modes are given whether or not the crystal survives to each temperature, and leave out anharmonicity and thermal expansion.", "An instability between the calculated wavevectors could be missed, as could a weak one to a uniform strain.", "The Debye temperature is that of a Debye spectrum with the same mean frequency, and can lie far from the usual one, which rests on the sound waves.", "The dispersion's lines are in the reciprocal axes of the conventional cell, and run from Γ up to the wave that doubles the primitive cell. A point with * is interpolated, which is least sure for the lowest branches, and can make a real mode imaginary. At ζ = 0 the longitudinal modes have their shift for that direction.", "The values leave out spin–orbit coupling."], "caution": "The crystal's structure or ground state is in some doubt; see the notes after the results.", "structure": {"cell": {"a": 9.419}, "sites": [["Zr", "12a", 0.375, 0, 0.25], ["Pd", "12b", 0.875, 0, 0.25], ["Sb", "16c", 0.089, 0.089, 0.089]], "relaxed_in": "r²SCAN", "starting_structure": "a calculated one from the Alexandria database"}, "values": {"has_imaginary_modes": false, "highest_frequency_cm-1": 234, "optical_frequencies_at_gamma_cm-1": [73, 73, 73, 77, 77, 77, 83, 83, 83, 83, 88, 88, 88, 91, 91, 99, 110, 110, 115, 115, 115, 121, 121, 121, 130, 130, 130, 136, 136, 136, 150, 150, 150, 151, 151, 151, 151, 157, 157, 157, 168, 168, 181, 181, 181, 185, 185, 185, 190, 190, 190, 205, 226, 226, 226, 234, 234], "frequencies_at_zone_boundary_cm-1": {"N": [52, 52, 55, 55, 69, 69, 74, 74, 84, 84, 87, 87, 88, 88, 88, 88, 96, 96, 108, 108, 110, 110, 117, 117, 125, 125, 126, 126, 127, 127, 132, 132, 134, 134, 138, 138, 147, 147, 156, 156, 161, 161, 166, 166, 172, 172, 183, 183, 185, 185, 186, 186, 190, 190, 221, 221, 229, 229, 233, 233], "H": [64, 64, 64, 64, 69, 69, 69, 69, 69, 69, 83, 83, 98, 98, 98, 98, 98, 98, 113, 113, 118, 118, 118, 118, 118, 118, 125, 125, 125, 125, 137, 137, 137, 137, 137, 137, 146, 146, 146, 146, 146, 146, 164, 164, 181, 181, 181, 181, 185, 185, 185, 185, 185, 185, 228, 228, 228, 228, 228, 228]}, "dispersion_cm-1": {"(ζ, 0, 0)": {"ζ = 0": [0, 0, 0, 73, 73, 73, 77, 77, 79, 83, 83, 83, 83, 88, 88, 88, 91, 91, 99, 110, 110, 115, 115, 115, 121, 121, 122, 130, 130, 130, 136, 136, 145, 150, 150, 151, 151, 151, 151, 157, 157, 157, 161, 168, 168, 181, 181, 181, 185, 185, 190, 190, 190, 193, 205, 226, 226, 228, 234, 234], "ζ = 1/2*": [39, 39, 66, 66, 66, 74, 76, 76, 78, 79, 86, 86, 86, 87, 91, 93, 93, 93, 104, 111, 112, 112, 114, 119, 119, 122, 127, 128, 128, 129, 129, 129, 138, 141, 141, 143, 148, 151, 152, 152, 154, 163, 163, 168, 173, 177, 181, 181, 184, 184, 186, 186, 191, 191, 216, 227, 227, 228, 231, 233], "ζ = 1": [64, 64, 64, 64, 69, 69, 69, 69, 69, 69, 83, 83, 98, 98, 98, 98, 98, 98, 113, 113, 118, 118, 118, 118, 118, 118, 125, 125, 125, 125, 137, 137, 137, 137, 137, 137, 146, 146, 146, 146, 146, 146, 164, 164, 181, 181, 181, 181, 185, 185, 185, 185, 185, 185, 228, 228, 228, 228, 228, 228]}, "(ζ, ζ, 0)": {"ζ = 0": [0, 0, 0, 73, 73, 73, 77, 77, 79, 83, 83, 83, 83, 88, 88, 88, 91, 91, 99, 110, 110, 115, 115, 115, 121, 121, 122, 130, 130, 130, 136, 136, 145, 150, 150, 151, 151, 151, 151, 157, 157, 157, 161, 168, 168, 181, 181, 181, 185, 185, 190, 190, 190, 193, 205, 226, 226, 228, 234, 234], "ζ = 1/4*": [30, 30, 55, 68, 68, 69, 76, 78, 80, 81, 82, 83, 87, 87, 88, 89, 93, 93, 101, 109, 110, 114, 117, 117, 120, 120, 123, 129, 129, 130, 132, 133, 140, 143, 144, 146, 149, 154, 156, 157, 158, 160, 160, 170, 171, 175, 182, 182, 184, 184, 188, 189, 190, 192, 212, 226, 227, 228, 233, 234], "ζ = 1/2": [52, 52, 55, 55, 69, 69, 74, 74, 84, 84, 87, 87, 88, 88, 88, 88, 96, 96, 108, 108, 110, 110, 117, 117, 125, 125, 126, 126, 127, 127, 132, 132, 134, 134, 138, 138, 147, 147, 156, 156, 161, 161, 166, 166, 172, 172, 183, 183, 185, 185, 186, 186, 190, 190, 221, 221, 229, 229, 233, 233]}, "(ζ, ζ, ζ)": {"ζ = 0": [0, 0, 0, 73, 73, 73, 77, 77, 79, 83, 83, 83, 83, 88, 88, 88, 91, 91, 99, 110, 110, 115, 115, 115, 121, 121, 122, 130, 130, 130, 136, 136, 145, 150, 150, 151, 151, 151, 151, 157, 157, 157, 161, 168, 168, 181, 181, 181, 185, 185, 190, 190, 190, 193, 205, 226, 226, 228, 234, 234], "ζ = 1/2*": [52, 52, 63, 63, 63, 63, 69, 69, 85, 85, 85, 85, 90, 90, 90, 90, 90, 90, 112, 112, 118, 118, 118, 118, 124, 124, 125, 125, 125, 125, 132, 132, 138, 138, 138, 138, 146, 146, 146, 146, 170, 170, 170, 170, 171, 171, 184, 184, 184, 184, 185, 185, 186, 186, 225, 225, 225, 225, 234, 234], "ζ = 1": [64, 64, 64, 64, 69, 69, 69, 69, 69, 69, 83, 83, 98, 98, 98, 98, 98, 98, 113, 113, 118, 118, 118, 118, 118, 118, 125, 125, 125, 125, 137, 137, 137, 137, 137, 137, 146, 146, 146, 146, 146, 146, 164, 164, 181, 181, 181, 181, 185, 185, 185, 185, 185, 185, 228, 228, 228, 228, 228, 228]}}, "density_of_states": {"bin_width_cm-1": 20, "percent_of_modes": [0, 1, 4, 10, 16, 10, 18, 10, 9, 13, 1, 9]}, "mean_frequency_cm-1": 135, "mean_frequency_by_element_cm-1": {"Zr": 128, "Pd": 146, "Sb": 131}, "debye_temperature_of_the_mean_frequency_K": 258, "widest_gap_cm-1": 12, "branch_groups": [{"branches": 54, "range_cm-1": [0, 193], "kinetic_energy_percent": {"Sb": 41, "Zr": 33, "Pd": 26}}, {"branches": 6, "range_cm-1": [205, 234], "kinetic_energy_percent": {"Pd": 66, "Sb": 32}}], "zero_point_energy_meV_per_atom": 25.0, "vibrational_free_energy_meV_per_atom": {"50 K": 24, "100 K": 19, "200 K": -3, "298 K": -38, "600 K": -187, "1000 K": -444}, "vibrational_entropy_J_per_K_mol_atoms": {"50 K": 4.5, "100 K": 14.2, "200 K": 28.8, "298 K": 38.1, "600 K": 55.2, "1000 K": 67.9}, "isochoric_heat_capacity_J_per_K_mol_atoms": {"50 K": 9.4, "100 K": 18.2, "200 K": 22.9, "298 K": 24.0, "600 K": 24.7, "1000 K": 24.9}, "isochoric_specific_heat_at_298_K_J_per_g_K": 0.222, "mean_on_site_force_constant_N_per_m": {"Zr": 94, "Pd": 156, "Sb": 141}, "rms_displacement_along_one_axis_at_298_K_Å": {"Zr": 0.084, "Pd": 0.082, "Sb": 0.079}, "rms_displacement_along_one_axis_at_0_K_Å": {"Zr": 0.04, "Pd": 0.037, "Sb": 0.036}}, "ground_state": {"method": "r²SCAN", "program": "dft", "energy_above_hull_meV_per_atom": 58, "magnetic_order": "none"}, "notes_on_the_results": {"notes": ["The optical frequencies at Γ are without the shift of the longitudinal modes, which takes none above the highest.", "The zone's boundary is listed only where a wave doubles the cell. The softest mode there has 40% of its kinetic energy on Sb, 39% on Pd and 21% on Zr, and moves the atoms mostly across the wavevector. Pd moves furthest.", "The remaining notes are on the crystal's structure and ground state.", "Without spin–orbit coupling, a narrow gap in r²SCAN of a compound of Sb, Te, Hg or Tl can be too wide as well as too narrow."]}, "run_times": {"this_property": ["r²SCAN single point (20 atoms, 6×6×6 k-mesh): 74 s on 4 vCPUs (Intel Xeon).", "r²SCAN single point, 24 runs: from 37 s (20 atoms, 6×6×6 k-mesh) to 3.8 min (40 atoms, 108 k-points) on 16 vCPUs, summing to 51 min.", "r²SCAN DFPT permittivity and Born charges with their ground state (20 atoms, 4×4×4 k-mesh, further k-points of its own for the field's response): 36 s on 16 vCPUs (AMD EPYC).", "phonopy, phonon spectrum and thermal properties from given force constants (20 atoms): 3 s on 4 vCPUs (AMD EPYC).", "phonopy, phonon density of states from given force constants (20 atoms): 2 s on 4 vCPUs (Intel Xeon).", "phonopy, phonon dispersion from given force constants (20 atoms): 2 s on 4 vCPUs (AMD EPYC).", "Together these used 14 vCPU-hours."]}}